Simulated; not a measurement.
{"formula": "Rb2NbI5Br", "space_group": "I4mm", "property": "Bader charges", "method": {"name": "r²SCAN+rVV10, with Bader's analysis of the density", "program": "our DFT code", "known_error": "In our tests on over 100 crystals, our DFT code's and VASP's mean charges of an element differed by 0.01 e in the median, and by about 0.3 e at most, in perchlorates, where our DFT code's match a calculation with all the electrons."}, "notes": ["Sites are numbered by element in the order of the structure's list, and are given only where an element's atoms differ by 0.05 e or more.", "A Bader charge is not an oxidation state: in a salt it's usually smaller, and in an alloy it also counts how the atoms share the space.", "Our own script averages the atoms' charges, and gives any maximum of the density on a bond between two like atoms of a non-metal or metalloid to those atoms.", "The values leave out spin–orbit coupling.", "The remaining notes are on the crystal's structure and ground state.", "Without a U, the gap in r²SCAN+rVV10 of a compound with moments on an open d shell can be several times too narrow.", "r²SCAN+rVV10 can choose the wrong magnetic order, or give one to a crystal that really has none."], "structure": {"cell": {"a": 8.384, "c": 10.107}, "sites": [["Rb", "4b", 0, 0.5, 0], ["Nb", "2a", 0, 0, 0.246], ["I", "2a", 0, 0, 0.5166], ["I", "8c", 0.2396, 0.2396, 0.2501], ["Br", "2a", 0, 0, -0.0025]], "relaxed_in": "r²SCAN+rVV10", "starting_structure": "a calculated one from the Alexandria database"}, "values": {"mean_charges_e": {"Rb": 0.86, "Nb": 1.72, "I": -0.57, "Br": -0.57}, "charges_of_unlike_sites_e": {"I1": -0.49, "I2": -0.59}, "mean_basin_volumes_Å3": {"Rb": 30.8, "Nb": 14.8, "I": 48.0, "Br": 38.7}}, "ground_state": {"method": "r²SCAN+rVV10", "program": "our DFT code", "energy_above_hull_meV_per_atom": 4, "magnetic_order": "antiferromagnetic"}, "run_times": {"this_property": ["Our DFT code, r²SCAN+rVV10 single point with Bader charges (18 atoms, 64 k-points, spin-polarised): 2.2 min on 16 vCPUs (Intel Xeon)."]}}